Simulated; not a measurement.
{"series": "Capture at the (+1/0) level of H_i in α-Al₂O₃, alone and with a neighbouring defect", "what_changes": "the neighbour", "about": "These values are gathered from the members' own records, and the series may have further members that aren't given here. A pair of members is compared in the methods that have both. The methods disagree on it if two put it in opposite orders, each by more than any stated margin, and it's otherwise too close to tell if one is within that margin. Signs are counted likewise. A percentage is null where the mean size is within the margin. Agreement between methods doesn't show that they're right.", "quantities": [{"quantity": "the level above the valence band, in eV", "methods_and_checks": ["DFT, in supercells of 120 to 224 sites, with the screened hybrid HSE06, r²SCAN with 1/ε∞ of exact exchange (DD-r²SCAN), the middle-range hybrid HISS and plain r²SCAN. Each has its own band edges and its own curves, along the line between the two charges' minima. A small v is a vacancy. HSE06's levels passed their lab check, missing 55 measured ones, mostly in Si, Ge and GaN, by 0.13 eV on average (10% of the gap), while HISS's and r²SCAN's failed it. HSE06's differences within a host missed by 0.14 eV, nearly their own mean size, its only three in oxides were about 0.4 eV too shallow, and no gate oxide or silicon nitride was checked."], "members": [{"member": "H_i", "note": "0 is never the stable charge. Its own record has further notes.", "HSE06": 6.07, "DD-r²SCAN": 7.11, "HISS": 6.8, "r²SCAN": 5.1}, {"member": "v_Al–H_i", "note": "Its own record has further notes. It's outside the gap in r²SCAN.", "HSE06": 1.11, "DD-r²SCAN": 1.8, "HISS": 1.62, "r²SCAN": -0.08}, {"member": "v_O–H_i", "note": "0 is never the stable charge.", "HSE06": 7.02, "DD-r²SCAN": 8.13, "HISS": 7.78, "r²SCAN": 6.19}, {"member": "H_i–H_i", "note": "+1 is never the stable charge. Its own record has further notes.", "HSE06": 1.92, "DD-r²SCAN": 2.95, "HISS": 2.45, "r²SCAN": 1.15}, {"member": "C_O–H_i", "note": "Its own record has further notes.", "HSE06": 2.57, "DD-r²SCAN": 3.41, "HISS": 3.11, "r²SCAN": 1.57}, {"member": "N_O–H_i", "HSE06": 0.99, "r²SCAN": 0.37}, {"member": "H_i–O_i", "note": "0 is never the stable charge. Its own record has further notes.", "HSE06": 3.7, "DD-r²SCAN": 4.66, "HISS": 4.38, "r²SCAN": 2.71}, {"member": "F_O–H_i", "note": "+1 is never the stable charge. Its own record has further notes.", "HSE06": 3.95, "DD-r²SCAN": 5.11, "HISS": 4.64, "r²SCAN": 3.24}, {"member": "Mg_Al–H_i", "note": "+1 is never the stable charge. Its own record has further notes.", "HSE06": 0.31, "DD-r²SCAN": 1.31, "HISS": 0.76}, {"member": "Cl_O–H_i", "note": "+1 is never the stable charge.", "HSE06": 4.1, "DD-r²SCAN": 5.2, "HISS": 4.72, "r²SCAN": 3.36}, {"member": "Zn_Al–H_i", "HSE06": 0.56, "DD-r²SCAN": 1.58, "HISS": 1.05}, {"member": "Zr_Al–H_i", "note": "+1 is never the stable charge.", "HSE06": 3.11, "DD-r²SCAN": 4.17, "HISS": 3.69, "r²SCAN": 2.37}, {"member": "Hf_Al–H_i", "note": "+1 is never the stable charge.", "HSE06": 3.16, "DD-r²SCAN": 4.22, "HISS": 3.75, "r²SCAN": 2.41}], "agreement": {"margin": 0.03, "all methods": {"on_each_member's_sign": {"agree": 12, "disagree": 1}, "on_each_pair's_order": {"agree": 75, "disagree": 1}}, "DD-r²SCAN against HSE06": {"on_each_member's_sign": {"agree": 12, "disagree": 0}, "on_each_pair's_order": {"agree": 66, "disagree": 0}, "mean_absolute_difference_as_percent_of_the_mean_size": 32.1, "mean_absolute_difference_in_changes_between_members_as_percent_of_their_mean_size": 5.7}, "HISS against HSE06": {"on_each_member's_sign": {"agree": 12, "disagree": 0}, "on_each_pair's_order": {"agree": 66, "disagree": 0}, "mean_difference": 0.598, "mean_absolute_difference_as_percent_of_the_mean_size": 19.1, "mean_absolute_difference_in_changes_between_members_as_percent_of_their_mean_size": 5.0}, "r²SCAN against HSE06": {"on_each_member's_sign": {"agree": 10, "disagree": 1}, "on_each_pair's_order": {"agree": 54, "disagree": 1}, "mean_difference": -0.846, "mean_absolute_difference_as_percent_of_the_mean_size": 24.7, "mean_absolute_difference_in_changes_between_members_as_percent_of_their_mean_size": 8.9}}}, {"quantity": "the mean of the two charges' relaxation energies, in eV", "methods_and_checks": ["DFT, in supercells of 120 to 224 sites, with the screened hybrid HSE06, r²SCAN with 1/ε∞ of exact exchange (DD-r²SCAN), the middle-range hybrid HISS and plain r²SCAN. Each has its own band edges and its own curves, along the line between the two charges' minima. A small v is a vacancy. These missed their lab check: 20 in HSE06, mostly in GaN, were too large by 0.17 eV on average (53% of their mean), as an offset and not a factor, though changes within a host were good to 28%."], "members": [{"member": "H_i", "note": "0 is never the stable charge. Its own record has further notes. HSE06's, DD-r²SCAN's, HISS's and r²SCAN's rest on an extended curve.", "DD-r²SCAN": 4.59, "HISS": 4.65}, {"member": "v_Al–H_i", "note": "Its own record has further notes. r²SCAN's rests on an extended curve.", "HSE06": 3.12, "DD-r²SCAN": 3.49, "HISS": 3.71}, {"member": "v_O–H_i", "note": "0 is never the stable charge. HSE06's and r²SCAN's rest on an extended curve.", "HSE06": 1.84, "DD-r²SCAN": 1.98, "HISS": 1.98, "r²SCAN": 1.83}, {"member": "H_i–H_i", "note": "+1 is never the stable charge. Its own record has further notes. r²SCAN's rests on an extended curve.", "HSE06": 2.86, "DD-r²SCAN": 3.25, "HISS": 3.27, "r²SCAN": 2.68}, {"member": "C_O–H_i", "note": "Its own record has further notes.", "HSE06": 3.36, "DD-r²SCAN": 3.6, "HISS": 3.7, "r²SCAN": 2.99}, {"member": "N_O–H_i", "note": "r²SCAN's rests on an extended curve.", "HSE06": 1.38, "r²SCAN": 1.17}, {"member": "H_i–O_i", "note": "0 is never the stable charge. Its own record has further notes. HSE06's and r²SCAN's rest on an extended curve.", "HSE06": 3.85, "DD-r²SCAN": 4.29, "HISS": 4.43, "r²SCAN": 3.36}, {"member": "F_O–H_i", "note": "+1 is never the stable charge. Its own record has further notes.", "HSE06": 2.85, "DD-r²SCAN": 3.06, "HISS": 3.09, "r²SCAN": 2.77}, {"member": "Mg_Al–H_i", "note": "+1 is never the stable charge. Its own record has further notes. HSE06's, DD-r²SCAN's and HISS's rest on an extended curve.", "HSE06": 1.45, "DD-r²SCAN": 1.75, "HISS": 1.72}, {"member": "Cl_O–H_i", "note": "+1 is never the stable charge.", "HSE06": 2.46, "DD-r²SCAN": 2.71, "HISS": 2.72}, {"member": "Zn_Al–H_i", "HSE06": 1.17, "DD-r²SCAN": 1.52}, {"member": "Zr_Al–H_i", "note": "+1 is never the stable charge.", "HSE06": 1.89, "DD-r²SCAN": 2.04, "HISS": 1.98, "r²SCAN": 1.79}, {"member": "Hf_Al–H_i", "note": "+1 is never the stable charge.", "HSE06": 1.74, "DD-r²SCAN": 1.88, "HISS": 1.89, "r²SCAN": 1.65}]}, {"quantity": "the classical barrier to capturing an electron, in eV, where the level is in the gap and the curves give one under 2.5", "methods_and_checks": ["DFT, in supercells of 120 to 224 sites, with the screened hybrid HSE06, r²SCAN with 1/ε∞ of exact exchange (DD-r²SCAN), the middle-range hybrid HISS and plain r²SCAN. Each has its own band edges and its own curves, along the line between the two charges' minima. A small v is a vacancy. These missed their lab check: half of 16 in HSE06 were 0.12 to 2.3 eV where the measured activation energy is under 0.09, so a high one doesn't show that the real capture is slow."], "members": [{"member": "H_i", "note": "0 is never the stable charge. Its own record has further notes. HSE06's, DD-r²SCAN's, HISS's and r²SCAN's rest on an extended curve."}, {"member": "v_Al–H_i", "note": "Its own record has further notes. HSE06's is 0.4 to 0.6, by where the extension begins. In HSE06 the range of the electron's barrier includes an extension from a point at which two orbitals seem to mix, which tends to be too high."}, {"member": "v_O–H_i", "note": "0 is never the stable charge. HSE06's, DD-r²SCAN's and r²SCAN's rest on an extended curve.", "HSE06": 0.06, "DD-r²SCAN": 0.02, "HISS": 0.0, "r²SCAN": 0.09}, {"member": "H_i–H_i", "note": "+1 is never the stable charge. Its own record has further notes."}, {"member": "C_O–H_i", "note": "Its own record has further notes. HSE06's, DD-r²SCAN's, HISS's and r²SCAN's rest on an extended curve.", "HSE06": 0.06}, {"member": "N_O–H_i", "note": "HSE06's is over 2.5."}, {"member": "H_i–O_i", "note": "0 is never the stable charge. Its own record has further notes. HSE06's, DD-r²SCAN's and r²SCAN's rest on an extended curve.", "HSE06": 0.01, "DD-r²SCAN": 0.0, "HISS": 0.01, "r²SCAN": 0.0}, {"member": "F_O–H_i", "note": "+1 is never the stable charge. Its own record has further notes."}, {"member": "Mg_Al–H_i", "note": "+1 is never the stable charge. Its own record has further notes. HSE06's is over 2.5."}, {"member": "Cl_O–H_i", "note": "+1 is never the stable charge."}, {"member": "Zn_Al–H_i", "note": "HSE06's is over 2.5."}, {"member": "Zr_Al–H_i", "note": "+1 is never the stable charge. HSE06's and r²SCAN's rest on an extended curve."}, {"member": "Hf_Al–H_i", "note": "+1 is never the stable charge."}]}, {"quantity": "the classical barrier to capturing a hole, in eV, where the level is in the gap and the curves give one under 2.5", "methods_and_checks": ["DFT, in supercells of 120 to 224 sites, with the screened hybrid HSE06, r²SCAN with 1/ε∞ of exact exchange (DD-r²SCAN), the middle-range hybrid HISS and plain r²SCAN. Each has its own band edges and its own curves, along the line between the two charges' minima. A small v is a vacancy. These missed their lab check: half of 16 in HSE06 were 0.12 to 2.3 eV where the measured activation energy is under 0.09, so a high one doesn't show that the real capture is slow."], "members": [{"member": "H_i", "note": "0 is never the stable charge. Its own record has further notes. HSE06's is not found, as the level stops moving."}, {"member": "v_Al–H_i", "note": "Its own record has further notes. HISS's rests on an extended curve.", "HSE06": 0.01}, {"member": "v_O–H_i", "note": "0 is never the stable charge. HSE06's is over 2.5."}, {"member": "H_i–H_i", "note": "+1 is never the stable charge. Its own record has further notes. HISS's and r²SCAN's rest on an extended curve.", "HSE06": 0.0, "HISS": 0.02, "r²SCAN": 0.09}, {"member": "C_O–H_i", "note": "Its own record has further notes.", "r²SCAN": 0.0}, {"member": "N_O–H_i", "note": "r²SCAN's rests on an extended curve.", "HSE06": 0.02}, {"member": "H_i–O_i", "note": "0 is never the stable charge. Its own record has further notes.", "r²SCAN": 0.02}, {"member": "F_O–H_i", "note": "+1 is never the stable charge. Its own record has further notes. r²SCAN's rests on an extended curve.", "r²SCAN": 0.02}, {"member": "Mg_Al–H_i", "note": "+1 is never the stable charge. Its own record has further notes. HSE06's and DD-r²SCAN's rest on an extended curve.", "DD-r²SCAN": 0.02}, {"member": "Cl_O–H_i", "note": "+1 is never the stable charge."}, {"member": "Zn_Al–H_i", "note": "DD-r²SCAN's and HISS's rest on an extended curve.", "HSE06": 0.05, "DD-r²SCAN": 0.0, "HISS": 0.03}, {"member": "Zr_Al–H_i", "note": "+1 is never the stable charge."}, {"member": "Hf_Al–H_i", "note": "+1 is never the stable charge."}]}]}